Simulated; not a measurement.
{"formula": "Hf5Co4Rh", "space_group": "P4/mmm", "property": "relaxed structure and formation energy", "method": {"name": "r²SCAN", "program": "dft", "known_error": "On magnetic metals in our tests, it missed measured formation enthalpies by 0.08 eV per atom and volumes by 2% on average. Its competing phases and elements may have used any of our builds. Put on one zero, their energies agreed within 0.13 meV per atom in nine of ten, but about one magnetic run in fifty ended in another state."}, "notes": ["A learned potential took the relaxation's first steps, and DFT finished it. No distortion of lower symmetry was looked for, except any that an order of spins or orbitals brings, so the crystal may be unstable against one.", "The values with spin–orbit coupling rest on a further run, with no atom moved and the spins started along c. All the others leave it out.", "The hull is built from a list of measured and predicted phases of these elements, in the same method. Most of those were relaxed by a learned potential and then loosely by DFT, which in a few left the potential's cell as it was.", "In our tests the cohesive energies of 22 transition metals missed by 0.4 eV per atom on average, and a compound carries its elements' errors in proportion.", "The states at the Fermi level are averaged over about 0.1 eV.", "A label such as Hf1 counts that element's sites, in the structure's order.", "The formation energy is relative to hcp Hf, ferromagnetic fcc Co (lower in r²SCAN than its usual form) and fcc Rh.", "Our list of phases has no other structure of this formula, so none was compared.", "r²SCAN puts the magnetic metals Cr, Fe and Co too low in energy beside many of their compounds, so one that has been made can seem unstable, most of all where that element is among its competing phases. In our tests, the formation energies of CoSb, Co₂P, Zr₂Co, HfCo₂, FeGe, FeSi and Cr₃Si lay about 0.1 to 0.2 eV per atom above measured ones, but those of Pt's alloys with Cr or Fe (CrPt₃, FePt, FePt₃ and Fe₃Pt) lay about as far below.", "r²SCAN can give a metal moments that are too large, or that the real one lacks, and can choose the wrong order."], "caution": "Some of these results are doubtful; see the notes after them.", "values": {"formation_energy_eV_per_atom": -0.507, "energy_above_hull_meV_per_atom": 12, "cohesive_energy_eV_per_atom": 6.12, "band_gap_eV": 0.0, "states_at_fermi_level_per_eV_per_atom": 0.43, "unenhanced_sommerfeld_coefficient_mJ_per_K2_per_mol_of_atoms": 1.02, "density_g_per_cm3": 12.61, "volume_Å3_per_atom": 16.21, "magnetic_order": "ferromagnetic", "kind_of_order_is_decided_in_this_method": false, "net_moment_μB_per_formula_unit": 4.52, "formation_energy_with_spin_orbit_eV_per_atom": -0.516, "band_gap_with_spin_orbit_eV": 0.0, "states_at_fermi_level_with_spin_orbit_per_eV_per_atom": 0.45, "dimensions_of_bonding": 3, "is_polar": false, "nearest_neighbours_Å": {"Hf–Co": 2.73, "Hf–Rh": 2.8}, "neighbours": {"Hf1": "8 Co at 2.75 Å and 6 Hf (2 at 3.15 and 4 at 3.19 Å)", "Hf2": "8 Co (4 at 2.75 and 4 at 2.77 Å) and 6 Hf (2 at 3.15 and 4 at 3.19 Å)", "Hf3": "4 Co at 2.73 Å, 4 Rh at 2.80 Å and 6 Hf (1 at 3.15, 4 at 3.19 and 1 at 3.32 Å)", "Co1": "8 Hf at 2.75 Å and 6 Co (1 at 3.15, 1 at 3.18 and 4 at 3.19 Å)", "Co2": "8 Hf (4 at 2.73 and 4 at 2.77 Å), 5 Co (1 at 3.18 and 4 at 3.19 Å) and 1 Rh at 3.20 Å", "Rh": "8 Hf at 2.80 Å, 4 Rh at 3.19 Å and 2 Co at 3.20 Å"}, "lowest_mixture_of_other_formulas": [{"formula": "HfCo", "space_group": "Pm-3m", "share_of_atoms": 0.8, "formation_energy_eV_per_atom": -0.412, "structure_is_from": "the Materials Project"}, {"formula": "HfRh", "space_group": "Cmcm", "share_of_atoms": 0.2, "formation_energy_eV_per_atom": -0.946, "structure_is_by_analogy": true}], "energy_above_that_mixture_meV_per_atom": 12}, "structure": {"cell": {"a": 3.191, "c": 15.917}, "sites": [["Hf", "1a", 0, 0, 0], ["Hf", "2g", 0, 0, 0.1981], ["Hf", "2g", 0, 0, 0.3958], ["Co", "2h", 0.5, 0.5, 0.099], ["Co", "2h", 0.5, 0.5, 0.299], ["Rh", "1d", 0.5, 0.5, 0.5]], "relaxed_in": "r²SCAN", "before_relaxation": {"source": "a calculated one from the Alexandria database", "space_group": "P4/mmm", "cell": {"a": 3.187, "c": 15.868}, "sites": [["Hf", "1a", 0, 0, 0], ["Hf", "2g", 0, 0, 0.1973], ["Hf", "2g", 0, 0, 0.3942], ["Co", "2h", 0.5, 0.5, 0.0985], ["Co", "2h", 0.5, 0.5, 0.2969], ["Rh", "1d", 0.5, 0.5, 0.5]]}}, "notes_on_the_results": {"notes": ["The magnetic order is undecided, since the lowest states are too close to rank with confidence."]}, "run_times": {"relaxation_and_ground_state": ["The learned potential PET-OMat, first guess at the structure, which DFT may not use (10 atoms): 9 s on 4 vCPUs (Intel Xeon).", "r²SCAN single point, 7 runs (10 atoms): from 14 s (256 k-points, light settings) to 92 s (256 k-points, spin-polarised, light settings) on 4 vCPUs (Intel Xeon), summing to 5.3 min.", "r²SCAN single point, 22 runs (spin-polarised): from 14 s (20 atoms, 128 k-points, light settings) to 65 s (20 atoms, 256 k-points) on 16 vCPUs, summing to 10 min.", "r²SCAN relaxation, 3 runs (spin-polarised): from 22 s (10 atoms, 288 k-points, 5 steps) to 75 s (20 atoms, 128 k-points, 6 steps) on 16 vCPUs, summing to 2.3 min.", "r²SCAN single point with band energies (10 atoms, 512 k-points, bands at 162 k-points, spin-polarised): 47 s on 16 vCPUs (Intel Xeon).", "r²SCAN single point with density of states (10 atoms, 162 k-points, 1,296-point k-mesh for the density of states, spin-polarised): 33 s on 16 vCPUs (Intel Xeon).", "r²SCAN+SOC single point with density of states (10 atoms, 162 k-points, 1,296-point k-mesh for the density of states): 1.8 min on 16 vCPUs (Intel Xeon).", "Together these used 4.6 vCPU-hours."]}}